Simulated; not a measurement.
{"material": "amorphous SiO₂/largely crystalline HfO₂ with an oxide layer of 75% Gd and 25% B", "family": "dipole layers between amorphous silica and largely crystalline hafnia", "design": {"dopant": "B", "codopant": "Gd", "share": 75}, "added_cations_1e14_per_cm2": {"B": 1.81, "Gd": 5.44}, "method": "Learned potentials made this structure. NEP89 quenched the two films, and PET-MAD relaxed them, and then, with every mass set to 25 u, melted the middle of the stack at 5000 K, held it at 3200 K for 4.5 ps, cooled it to 1400 K in 9 ps and then to 100 K, and relaxed it. r²SCAN in VASP at 420 eV (PAW, Γ point, dipole correction) then relaxed it for up to 12 steps, towards 0.12 eV/Å. Atoms tagged 0 stayed where the potentials put them, and those tagged 2 moved as one body. A threshold shift is the vacuum step of a blank, which is the same stack with a layer of HfO₂, less this stack's. The learned potential is poor for open 4f shells, so it melted Y in place of Gd, and only the DFT relaxation tells the two apart. There Gd is trivalent, with its 4f electrons held in the core, so their levels are left out of the gap. Our DFT code has no PAW file of Eu, Gd or Yb with 4f in the core, so VASP calculated these cells. The undoped ones are our DFT code's.", "check_against_measurements": "This method missed its check: for six elements, differences between mean shifts were 0.32 V off, where 0.25 was allowed and predicting no change gives 0.44. That supports a large change's direction, and not its size. The other quantities are unchecked. No measured shift was compared for B. Measured with Gd alone, in other stacks: about −0.35 V from a cap of unknown dose, though +0.11 V without the gate's silicon overlayer (Caraveo-Frescas et al., Applied Physics Letters, 2012).", "limits": "There is no silicon channel, gate metal or fixed charge, and the layer was put at the interface by hand. The potentials have no explicit long-range electrostatics. PET-MAD's energies favour large dipoles more than r²SCAN's do, so it probably exaggerates differences between layers. The slab's free faces can set its gap. The melt's height is fixed by an assumed volume for each oxide, which the added thickness mostly repeats.", "note": "This is one small glass. Its step scatters from glass to glass by 0.6 to 1.2 V, depending on the layer, so only the mean of many is a prediction. A state's shares are of its weight inside VASP's PAW spheres, and another division would give other shares.", "zero_of_the_shifts": "The blank only adds HfO₂ to HfO₂, which should shift nothing, yet its vacuum step lies 0.26 ± 0.05 V from that of the stack with no layer, for an unknown cause. So the zero of these shifts is unsure by about that much, and those from the blank were mostly more negative than the measured ones.", "threshold_shift_of_all_cells_V": {"mean": -0.361, "standard_error": 0.087, "cells": 128, "mean_from_the_stack_with_no_layer": -0.096}, "r2SCAN": {"vacuum_step_hafnia_less_silica_eV": -0.436, "slab_gap_eV": 4.144, "highest_filled_state_shares": {"Si": 0.0, "O": 0.92, "Hf": 0.07, "B": 0.0, "Gd": 0.01}, "lowest_empty_state_shares": {"Si": 0.0, "O": 0.13, "Hf": 0.87, "B": 0.0, "Gd": 0.0}, "threshold_shift_V": -0.525, "largest_force_left_eV_per_angstrom": 0.228, "dopants": {"B": {"effective_coordination_number": 3.43, "oxygen_bond_angstrom": 1.416, "share_of_its_oxygens_on_Si": 0.17, "share_of_its_oxygens_on_Hf": 0.83}, "Gd": {"effective_coordination_number": 4.99, "oxygen_bond_angstrom": 2.26, "share_of_its_oxygens_on_Si": 0.56, "share_of_its_oxygens_on_Hf": 0.44}}, "Si_O_Si_bridges": 40, "oxygens_on_one_Si": 15, "O_O_bonds": 0}, "structure_from_the_learned_potentials": {"cell_angstrom": [10.5, 10.5, 29.0], "elements": "Si O Si O O Si Si O Si O O O O Si O Si O O O O Si O Si O O Si Si Si O O O O Si O O Si O O O Si O O O Si O Si O O O O O O O Si Si O O O O O O O Si Si Si O Si O O Si O O Hf Hf Hf Hf Hf O O O Hf Hf O Hf Hf O O O O O O Hf O O O O O O Hf Hf O Hf O O O O O O Hf O O O Hf O Hf O Hf Hf O O O O O Hf O Hf O O O O O Hf Hf O Hf Hf O O O O O O O O B Gd O Gd Gd O Gd O O O B O O Gd O O Gd O O O", "tags": "11110010100100000000010111100001010100101010001010110011000111111111001122212222211122112112121211111212111212122212112122121212122112212111212211111111111111111111", "positions_angstrom": [[7.873, 5.132, 8.82], [6.042, 3.787, 13.156], [2.639, 2.141, 13.854], [9.921, 1.61, 14.926], [0.617, 8.298, 5.732], [5.634, 7.336, 8.412], [6.264, 2.148, 13.222], [6.863, 6.361, 8.862], [10.314, 3.149, 14.65], [8.092, 10.269, 7.808], [0.619, 5.64, 5.868], [4.965, 8.057, 9.73], [3.835, 1.949, 5.242], [0.667, 4.243, 6.698], [4.625, 6.351, 7.586], [8.202, 0.136, 6.214], [4.425, 3.103, 7.483], [7.179, 9.641, 5.402], [0.771, 4.534, 8.296], [8.822, 2.155, 8.442], [4.677, 1.736, 8.322], [8.034, 4.406, 10.21], [8.435, 2.931, 7.076], [2.462, 8.614, 9.647], [3.869, 8.334, 12.141], [5.218, 5.139, 13.645], [3.958, 1.469, 11.232], [1.352, 7.004, 6.328], [7.817, 1.752, 6.091], [5.42, 7.312, 5.24], [9.778, 3.491, 6.376], [1.328, 3.182, 13.98], [3.579, 0.453, 5.885], [9.246, 5.987, 8.406], [2.006, 3.444, 6.265], [3.794, 8.822, 10.605], [9.753, 10.49, 5.733], [1.272, 7.04, 7.961], [0.616, 6.096, 10.451], [5.799, 8.831, 5.806], [3.751, 10.429, 10.761], [2.869, 7.014, 5.779], [2.898, 2.218, 12.203], [7.788, 0.97, 8.857], [6.238, 1.427, 8.646], [0.658, 9.84, 6.23], [9.006, 6.866, 11.828], [2.009, 0.063, 5.675], [10.319, 8.394, 9.888], [0.725, 9.852, 7.839], [8.224, 0.522, 10.348], [8.13, 10.249, 15.386], [3.978, 0.544, 7.463], [3.627, 3.347, 6.087], [9.504, 0.067, 14.565], [9.372, 10.49, 12.908], [5.976, 8.555, 7.4], [4.214, 4.76, 5.488], [7.401, 4.099, 7.598], [0.166, 9.505, 15.022], [6.949, 9.804, 12.266], [4.028, 2.154, 9.76], [10.4, 7.392, 11.29], [0.248, 5.882, 8.929], [8.075, 0.388, 11.977], [5.282, 1.486, 12.13], [1.058, 8.679, 8.928], [0.907, 8.05, 12.304], [4.566, 9.791, 5.324], [4.319, 6.324, 5.984], [7.715, 1.909, 12.525], [6.251, 6.168, 12.941], [6.868, 4.332, 22.228], [9.455, 2.578, 23.326], [4.205, 9.581, 23.319], [9.1, 4.769, 17.186], [9.457, 9.578, 23.324], [8.308, 0.832, 23.752], [5.458, 6.079, 21.743], [2.737, 6.08, 21.939], [1.621, 4.332, 22.23], [6.831, 9.056, 16.309], [2.428, 2.601, 18.646], [5.984, 5.967, 19.291], [9.454, 6.077, 23.326], [5.499, 4.334, 23.703], [1.898, 7.738, 20.116], [2.999, 5.862, 17.166], [0.248, 7.833, 23.692], [3.984, 0.214, 19.678], [5.851, 4.865, 17.533], [1.621, 7.832, 22.223], [0.255, 9.567, 18.504], [8.307, 4.332, 23.754], [9.537, 3.928, 19.088], [0.248, 4.327, 23.7], [9.307, 7.95, 20.195], [1.42, 0.829, 20.202], [2.192, 9.613, 19.418], [0.612, 2.622, 19.595], [7.725, 9.456, 18.176], [6.87, 7.826, 22.224], [9.386, 1.417, 19.395], [2.734, 2.583, 21.943], [4.149, 4.586, 19.68], [9.319, 4.03, 13.777], [3.669, 5.339, 13.387], [0.21, 2.574, 21.744], [4.075, 2.517, 19.696], [7.989, 6.077, 21.932], [4.27, 7.187, 18.936], [5.455, 2.589, 21.743], [6.871, 0.831, 22.225], [2.734, 9.582, 21.931], [9.11, 9.806, 19.567], [5.497, 0.833, 23.691], [7.666, 2.601, 19.161], [5.772, 9.64, 19.462], [8.308, 7.824, 23.752], [5.052, 8.712, 15.141], [7.984, 2.583, 21.938], [3.058, 7.835, 23.75], [6.523, 7.857, 20.107], [4.205, 2.583, 23.329], [9.539, 6.627, 16.005], [1.619, 0.831, 22.225], [6.024, 7.069, 16.934], [3.058, 0.83, 23.75], [1.39, 4.475, 20.17], [0.207, 9.582, 21.739], [5.498, 7.832, 23.696], [9.758, 6.133, 19.818], [3.985, 7.811, 16.77], [3.057, 4.334, 23.76], [4.206, 6.082, 23.328], [2.644, 5.925, 19.135], [5.457, 9.577, 21.736], [7.858, 3.127, 17.251], [7.558, 5.514, 15.894], [6.885, 4.223, 20.135], [0.214, 6.076, 21.746], [0.478, 6.255, 18.276], [0.248, 0.826, 23.698], [7.981, 9.578, 21.942], [6.156, 5.717, 16.443], [5.521, 2.945, 16.338], [8.118, 6.001, 18.616], [2.135, 9.013, 13.712], [0.583, 8.163, 16.729], [7.648, 7.707, 14.918], [5.913, 8.283, 13.177], [5.584, 2.261, 18.468], [6.154, 1.709, 14.739], [5.256, 5.222, 15.328], [8.274, 6.685, 15.516], [2.478, 0.592, 14.162], [2.37, 7.525, 15.345], [8.092, 4.945, 12.268], [0.128, 3.96, 16.075], [2.554, 8.959, 17.577], [2.485, 5.0, 15.155], [3.588, 2.956, 14.961], [6.996, 0.682, 20.084], [5.223, 9.459, 17.551]]}, "structure_after_r2SCAN": {"cell_angstrom": [10.5, 10.5, 29.0], "elements": "Si O Si O O Si Si O Si O O O O Si O Si O O O O Si O Si O O Si Si Si O O O O Si O O Si O O O Si O O O Si O Si O O O O O O O Si Si O O O O O O O Si Si Si O Si O O Si O O Hf Hf Hf Hf Hf O O O Hf Hf O Hf Hf O O O O O O Hf O O O O O O Hf Hf O Hf O O O O O O Hf O O O Hf O Hf O Hf Hf O O O O O Hf O Hf O O O O O Hf Hf O Hf Hf O O O O O O O O B Gd O Gd Gd O Gd O O O B O O Gd O O Gd O O O", "tags": "11110010100100000000010111100001010100101010001010110011000111111111001122212222211122112112121211111212111212122212112122121212122112212111212211111111111111111111", "positions_angstrom": [[7.885, 5.142, 8.796], [6.068, 3.598, 13.52], [2.582, 1.998, 13.787], [9.951, 1.342, 14.858], [0.617, 8.298, 5.732], [5.634, 7.336, 8.412], [6.236, 1.974, 13.155], [6.863, 6.361, 8.862], [10.305, 2.888, 14.667], [8.092, 10.269, 7.808], [0.619, 5.64, 5.868], [4.979, 8.048, 9.714], [3.835, 1.949, 5.242], [0.667, 4.243, 6.698], [4.625, 6.351, 7.586], [8.202, 0.136, 6.214], [4.425, 3.103, 7.483], [7.179, 9.641, 5.402], [0.771, 4.534, 8.296], [8.822, 2.155, 8.442], [4.677, 1.736, 8.322], [8.118, 4.386, 10.162], [8.435, 2.931, 7.076], [2.444, 8.652, 9.594], [3.802, 8.137, 12.017], [5.113, 4.964, 13.372], [3.929, 1.428, 11.151], [1.352, 7.004, 6.328], [7.817, 1.752, 6.091], [5.42, 7.312, 5.24], [9.778, 3.491, 6.376], [1.243, 2.997, 13.867], [3.579, 0.453, 5.885], [9.242, 6.0, 8.338], [2.006, 3.444, 6.265], [3.769, 8.765, 10.548], [9.753, 10.49, 5.733], [1.272, 7.04, 7.961], [0.572, 6.05, 10.439], [5.799, 8.831, 5.806], [3.859, 10.349, 10.807], [2.869, 7.014, 5.779], [2.817, 2.008, 12.148], [7.788, 0.97, 8.857], [6.238, 1.427, 8.646], [0.658, 9.84, 6.23], [8.96, 6.771, 11.814], [2.009, 0.063, 5.675], [10.27, 8.329, 9.836], [0.725, 9.852, 7.839], [8.246, 0.498, 10.316], [8.121, 10.029, 15.162], [3.978, 0.544, 7.463], [3.627, 3.347, 6.087], [9.518, -0.165, 14.408], [9.373, 10.348, 12.753], [5.976, 8.555, 7.4], [4.214, 4.76, 5.488], [7.401, 4.099, 7.598], [0.165, 9.26, 14.796], [6.852, 9.796, 12.154], [3.88, 2.083, 9.68], [10.339, 7.342, 11.258], [0.23, 5.877, 8.91], [8.055, 0.311, 11.919], [5.34, 1.727, 11.841], [1.024, 8.666, 8.914], [0.87, 8.028, 12.209], [4.566, 9.791, 5.324], [4.319, 6.324, 5.984], [7.733, 1.83, 12.526], [6.141, 5.845, 12.477], [6.749, 4.099, 21.755], [9.336, 2.346, 22.854], [4.086, 9.348, 22.847], [8.941, 4.561, 16.806], [9.338, 9.346, 22.851], [8.189, 0.6, 23.279], [5.34, 5.847, 21.271], [2.618, 5.848, 21.466], [1.502, 4.099, 21.758], [6.696, 8.921, 15.971], [2.348, 2.346, 18.2], [5.843, 5.758, 18.863], [9.335, 5.845, 22.853], [5.38, 4.102, 23.23], [1.789, 7.534, 19.67], [2.783, 5.694, 16.874], [0.13, 7.601, 23.22], [3.878, 0.018, 19.275], [5.624, 4.732, 17.06], [1.502, 7.599, 21.75], [0.156, 9.32, 18.123], [8.188, 4.099, 23.282], [9.352, 3.707, 18.745], [0.129, 4.094, 23.228], [9.15, 7.734, 19.804], [1.299, 0.629, 19.743], [2.094, 9.42, 18.992], [0.5, 2.402, 19.069], [7.59, 9.249, 17.819], [6.751, 7.594, 21.752], [9.288, 1.184, 18.946], [2.615, 2.351, 21.47], [4.034, 4.364, 19.274], [9.255, 3.848, 13.939], [3.594, 4.92, 12.953], [0.091, 2.341, 21.272], [3.942, 2.288, 19.31], [7.87, 5.845, 21.46], [4.153, 6.965, 18.543], [5.336, 2.357, 21.27], [6.752, 0.599, 21.752], [2.615, 9.35, 21.458], [9.017, 9.592, 19.168], [5.378, 0.6, 23.219], [7.581, 2.382, 18.797], [5.674, 9.429, 19.061], [8.189, 7.592, 23.279], [4.946, 8.528, 14.782], [7.865, 2.351, 21.465], [2.939, 7.603, 23.277], [6.401, 7.626, 19.674], [4.086, 2.35, 22.856], [9.408, 6.346, 15.59], [1.5, 0.599, 21.752], [5.992, 6.968, 16.66], [2.939, 0.597, 23.278], [1.306, 4.193, 19.723], [0.088, 9.35, 21.266], [5.38, 7.599, 23.223], [9.508, 5.907, 19.445], [3.918, 7.582, 16.435], [2.938, 4.102, 23.287], [4.087, 5.849, 22.856], [2.517, 5.697, 18.812], [5.338, 9.345, 21.263], [7.713, 2.929, 16.878], [7.356, 5.344, 15.487], [6.765, 4.021, 19.697], [0.095, 5.844, 21.273], [0.231, 5.994, 17.937], [0.129, 0.594, 23.226], [7.862, 9.346, 21.47], [5.996, 5.652, 16.047], [5.466, 2.68, 16.047], [7.94, 5.773, 18.177], [2.23, 8.924, 13.585], [0.51, 7.824, 16.438], [7.538, 7.541, 14.57], [5.939, 8.038, 12.87], [5.501, 2.048, 18.144], [5.95, 1.208, 14.51], [4.991, 5.562, 14.935], [8.134, 6.483, 15.146], [2.447, 0.485, 14.198], [2.331, 7.259, 15.013], [8.136, 4.762, 12.274], [0.132, 3.611, 16.119], [2.489, 8.758, 17.178], [2.409, 4.909, 14.82], [3.541, 2.87, 14.807], [6.904, 0.463, 19.669], [5.092, 9.293, 17.177]]}, "run_times": ["melt and quench of 2 cells with the learned potential PET-MAD, 64 runs (164 atoms): 2,567 to 9,556 s each on 4 vCPUs (AMD EPYC, Intel Xeon).", "r²SCAN relaxation in VASP, 128 runs (164 atoms): 756 to 5,720 s each on 16 vCPUs (AMD EPYC, Intel Xeon).", "HSE06 single point in VASP, 4 runs (164 atoms): 1,456 to 2,248 s each on 16 vCPUs (AMD EPYC, Intel Xeon)."]}